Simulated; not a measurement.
{"property": "hyperfine couplings of a paramagnetic defect, as ESR and ENDOR would see them", "host": "β-Ga₂O₃", "formula": "Ga2O3", "defect": "Ca on a site of Ga next to Cl on a site of O", "symbol": "Ca_Ga–Cl_O", "charge": 1, "spin_S": "1/2", "lies_on": "site 1 of O's 3 kinds (3 Ga at a mean 1.91 Å in the crystal) and site 2 of Ga's 2 kinds (6 O at a mean 2.00 Å in the crystal)", "method": "Every coupling is calculated by DFT, and not measured, in the plane-wave PAW program VASP 6.6.1 (a patched build), with the tensors as in Szász, Hornos, Marsman and Gali (Phys. Rev. B 88, 075202). Each is under its method's name: the screened hybrid HSE06; DD-PBE0, an unscreened hybrid with a share of 1/ε∞ = 0.265 of exact exchange (with ε∞ from r²SCAN in our DFT code); the meta-GGA r²SCAN; or the GGA PBEsol. With less exact exchange a trapped carrier tends to spread further. The cell has 170 sites, on r²SCAN's lattice from our DFT code, with the Γ point alone, a cutoff of 405 eV and the PAW files Ca_sv_GW, Cl_GW, Ga_d_GW and O. The starting structure and the spin came from an earlier search over sites, shapes and spins, in r²SCAN and HSE06 in our DFT code. HSE06 relaxed it at that spin, aiming at forces under 0.05 eV/Å. Each method was then made self-consistent at that one structure and spin, from HSE06's orbitals. The contact term includes VASP's perturbative term for the core's polarisation at O, which VASP finds with a GGA's potential in every method. It leaves out the frozen core's polarisation at Ca, Cl and Ga. The calculation is scalar-relativistic, with no spin–orbit coupling, and so has no g shift and no orbital term. It has no vibrations either. Nuclear spins, moments and abundances are from EasySpin's table, after Stone (IAEA INDC(NDS)-0658 and 0650).", "lab_check": "For nuclei other than transition-metal guests' own, the method passed its check against 73 measured couplings of 45 centres: HSE06's median error in a coupling's size was 7%, with 65 within 30%. DD-PBE0's was 7%, r²SCAN's 10% and PBEsol's 19%. HSE06's median error in 16 measured quadrupole couplings' sizes was 8%, and 58 of 71 centres had the point group of their source's model. Signs weren't checked, and many of the measured values were read from abstracts or from others' tables. Another 8 measured centres have no finished calculation.", "known_error": "In tests in HSE06 on a few centres, the largest coupling of the atom with the most spin changed by up to 7% in a cell twice as large (5 centres, in SiC, AlN, Si₃N₄ and HfO₂), by up to 3% with a higher cutoff and finer grids (9 centres), and by under 1% when relaxed further (10). In the first two of those tests, weaker couplings changed by up to 11% and 6%. All of those were at the Γ point. For five more centres in smaller cells of InGaZnO₄, In₂O₃ and ZnO, three of them at a mean-value point, the higher cutoff and finer grids changed none by over 4%. In narrower gaps the spin reaches further, and the errors are larger: for Se⁺ in Si, in PBEsol, 512 sites on a mesh changed the nearest Si's coupling by about 20%, and a weaker one by over a factor of two. Each PAW file was tested on a few small radicals or free ions, against all-electron X2C in PySCF in the same functional, with the coupling's operator by our own code. Each isotope below has VASP's error in a for the worst test with s-like spin, and for the worst with pure p or d spin, whose a comes from polarisation alone, where there was such a test. Those errors are percentages of the all-electron HSE06 value, and a positive one lies on the side away from zero. With p or d spin, much of r²SCAN's and PBEsol's difference from HSE06 in a is this error in the core's treatment, so b and the atoms' spins compare the functionals more fairly. The field gradients weren't tested in that way. Quadrupole couplings of B, Zn, Ga, Ge and In may be somewhat off. Searching 61 defects again, with three times the random moves, found a lower state at 7 of their 183 stable charges (4%).", "definitions": "Couplings are for H = S·A·I, with the state's whole spin S, and include the sign of the isotope's magnetic moment. The isotropic part a is the contact term. The axial part b is half of the dipolar principal value of largest size, so an axial tensor has a + 2b along its axis and a − b across it. At g = 2, 28.0 MHz splits a line by 1 mT. Vzz is the electric field gradient's principal value of largest size, and η is |Vxx − Vyy|/|Vzz|. In the methods other than HSE06, b and Vzz are from the principal values whose axes lie nearest to HSE06's. An atom's spin is the net spin, in electrons, of all the space that is nearer to it than to any other atom, so a vacancy's is shared among its neighbours. The parts by angular momentum are those within its PAW sphere, which misses much of a diffuse orbital and can take in some of a neighbour's. Places are in Å from the defect's middle. They and the axes are in the Cartesian frame of the primitive cell below. A small v is a vacancy.", "structure_in_HSE06": {"in_words": "One Ca lies 0.36 Å from a 6-fold site of Ga, with 5 O at 2.11 to 2.36 Å and 1 Cl at 2.55 Å. One Cl lies 0.44 Å from a 3-fold site of O, with 2 Ga at 2.24 to 2.41 Å, 1 Ca at 2.55 Å and 3 O at 2.77 to 2.85 Å. Those two atoms are 2.55 Å apart.", "atoms_as_element_x_y_z_spin": ["Ca -0.47 0.84 0.83 0.00", "Cl 0.47 -0.84 -0.83 0.00", "O -2.41 0.79 0.02 0.01", "O -0.39 2.59 2.11 0.00", "O -0.39 -0.98 2.09 0.00", "Ga -0.53 -0.75 -2.83 0.00", "O 1.76 0.81 1.34 0.01", "O 0.05 2.52 -0.74 0.87", "Ga -0.32 -2.45 0.78 0.00"]}, "spin_on_all_atoms_by_element": {"HSE06": {"Ca": 0.0, "Cl": 0.0, "Ga": -0.01, "O": 1.02}, "DD-PBE0": {"Ca": 0.0, "Cl": 0.0, "Ga": -0.01, "O": 1.02}, "r²SCAN": {"Ca": 0.0, "Cl": 0.0, "Ga": -0.02, "O": 1.02}, "PBEsol": {"Ca": 0.0, "Cl": 0.0, "Ga": -0.01, "O": 1.01}}, "isotopes": {"⁴³Ca": {"I": "7/2", "γ/2π_MHz/T": -2.869, "Q_barn": -0.0408, "natural_abundance_percent": 0.135, "tests_on_radicals": {"with s-like spin": {"all_electron_a_in_HSE06_MHz": -299, "VASP's_error_percent": {"HSE06": 2, "r²SCAN": 3, "PBEsol": 3}}, "VASP's_error_in_b_in_HSE06_percent": -3}}, "³⁵Cl": {"I": "3/2", "γ/2π_MHz/T": 4.177, "Q_barn": -0.0817, "natural_abundance_percent": 75.78, "tests_on_radicals": {"with s-like spin": {"all_electron_a_in_HSE06_MHz": 75.1, "VASP's_error_percent": {"HSE06": 2, "r²SCAN": -10, "PBEsol": 9}}, "with pure p spin": {"all_electron_a_in_HSE06_MHz": -17.0, "VASP's_error_percent": {"HSE06": -28, "r²SCAN": 82, "PBEsol": -97}}, "VASP's_error_in_b_in_HSE06_percent": 0}}, "¹⁷O": {"I": "5/2", "γ/2π_MHz/T": -5.774, "Q_barn": -0.0256, "natural_abundance_percent": 0.038, "tests_on_radicals": {"with s-like spin": {"all_electron_a_in_HSE06_MHz": -275, "VASP's_error_percent": {"HSE06": 3, "r²SCAN": 15, "PBEsol": 6}}, "with pure p spin": {"all_electron_a_in_HSE06_MHz": -58.8, "VASP's_error_percent": {"HSE06": 5, "r²SCAN": 69, "PBEsol": 19}}, "VASP's_error_in_b_in_HSE06_percent": 2}}, "⁶⁹Ga": {"I": "3/2", "γ/2π_MHz/T": 10.248, "Q_barn": 0.171, "natural_abundance_percent": 60.108, "tests_on_radicals": {"with s-like spin": {"all_electron_a_in_HSE06_MHz": 1783, "VASP's_error_percent": {"HSE06": -1, "r²SCAN": -3, "PBEsol": 0}}, "with pure p spin": {"all_electron_a_in_HSE06_MHz": -310, "VASP's_error_percent": {"HSE06": 22, "r²SCAN": 31, "PBEsol": 5}}, "VASP's_error_in_b_in_HSE06_percent": -2}}}, "about_the_shells": "No symmetry was imposed on the runs. The approximate point group has those of the crystal's operations that keep the nearby atoms within 0.07 Å (0.2 Å in a flexible network, if its bonds match), and the main spins and their couplings within 15%, in HSE06 or on a mesh if one was run. Spins and tensors are averaged over it, since the supercell and its k-point often have less symmetry than the defect. Where they split like nuclei by more than that, the group found is too low. A shell is the nuclei of one element that lie about as far from the defect's middle and whose principal values match within about 5% of the largest, by symmetry or by chance. Its values are their mean, and its place, neighbours and axis are those of one of them. Only the defect's own atoms, those with the most spin and the most strongly coupled are given, and none that lies nearly as close to the defect's image in the next cell. The values are for one frozen structure, whose spin can be gathered on fewer atoms than ESR finds. A real centre that hops or tunnels between like distortions shows their average, and one on another of the host's sites may differ.", "approximate_point_group": "C1", "shells": [{"nucleus": "⁴³Ca", "count": 1, "role": "the defect's own", "place_Å": "-0.47 0.84 0.83", "from_the_nearest_atom_with_the_most_spin_Å": 2.36, "neighbours": "5 O at 2.11 to 2.36 Å and 1 Cl at 2.55 Å", "spin_on_each_atom": {"HSE06": -0.003, "DD-PBE0": -0.003, "r²SCAN": -0.004, "PBEsol": -0.003}, "spin_in_its_sphere_in_HSE06": {"s": -0.001, "d": -0.002}, "isotropic_a_MHz": {"HSE06": 2.37, "DD-PBE0": 2.36, "r²SCAN": 2.69, "PBEsol": 1.92}, "axial_b_MHz": {"HSE06": -0.21, "DD-PBE0": -0.21, "r²SCAN": -0.14, "PBEsol": -0.13}, "principal_values_in_HSE06_MHz": [2.62, 2.52, 1.95], "axis_of_b_in_HSE06": "0.12 0.79 -0.60", "quadrupole_coupling_eQVzz/h_MHz": {"HSE06": -4.19, "DD-PBE0": -4.21, "r²SCAN": -4.05, "PBEsol": -3.84}, "η_in_HSE06": 0.94}, {"nucleus": "³⁵Cl", "count": 1, "role": "the defect's own", "place_Å": "0.47 -0.84 -0.83", "from_the_nearest_atom_with_the_most_spin_Å": 3.39, "neighbours": "2 Ga at 2.24 to 2.41 Å and 1 Ca at 2.55 Å", "spin_on_each_atom": {"HSE06": 0.0, "DD-PBE0": 0.0, "r²SCAN": 0.0, "PBEsol": 0.003}, "isotropic_a_MHz": {"HSE06": -0.38, "DD-PBE0": -0.35, "r²SCAN": -0.44, "PBEsol": 0.08}, "axial_b_MHz": {"HSE06": 0.21, "DD-PBE0": 0.21, "r²SCAN": 0.26, "PBEsol": -0.34}, "principal_values_in_HSE06_MHz": [-0.61, -0.57, 0.05], "axis_of_b_in_HSE06": "-0.33 0.94 0.04", "quadrupole_coupling_eQVzz/h_MHz": {"HSE06": -20.3, "DD-PBE0": -20.3, "r²SCAN": -19.9, "PBEsol": -20.5}, "η_in_HSE06": 0.6}, {"nucleus": "¹⁷O", "count": 1, "role": "the one with the most spin in HSE06", "place_Å": "0.05 2.52 -0.74", "neighbours": "2 Ga at 1.91 to 2.07 Å and 1 Ca at 2.36 Å", "spin_on_each_atom": {"HSE06": 0.873, "DD-PBE0": 0.884, "r²SCAN": 0.738, "PBEsol": 0.542}, "spin_in_its_sphere_in_HSE06": {"s": 0.013, "p": 0.692}, "isotropic_a_MHz": {"HSE06": -52.1, "DD-PBE0": -53.5, "r²SCAN": -91.2, "PBEsol": -22.7}, "core's_part_of_a_in_HSE06_MHz": 109, "axial_b_MHz": {"HSE06": -129, "DD-PBE0": -130, "r²SCAN": -111, "PBEsol": -79.0}, "principal_values_in_HSE06_MHz": [-309, 78.1, 75.1], "axis_of_b_in_HSE06": "1.00 -0.08 -0.04", "quadrupole_coupling_eQVzz/h_MHz": {"HSE06": -14.2, "DD-PBE0": -14.5, "r²SCAN": -11.5, "PBEsol": -6.97}, "η_in_HSE06": 0.56}, {"nucleus": "⁶⁹Ga", "count": 1, "place_Å": "-0.41 2.34 -2.58", "from_the_nearest_atom_with_the_most_spin_Å": 1.91, "neighbours": "4 O at 1.81 to 1.91 Å", "spin_on_each_atom": {"HSE06": -0.005, "DD-PBE0": -0.005, "r²SCAN": -0.006, "PBEsol": -0.003}, "spin_in_its_sphere_in_HSE06": {"s": -0.005, "p": -0.009, "d": 0.006}, "isotropic_a_MHz": {"HSE06": -80.4, "DD-PBE0": -79.8, "r²SCAN": -81.7, "PBEsol": -62.0}, "axial_b_MHz": {"HSE06": 2.18, "DD-PBE0": 2.22, "r²SCAN": 1.83, "PBEsol": 1.78}, "principal_values_in_HSE06_MHz": [-83.8, -81.3, -76.0], "axis_of_b_in_HSE06": "-0.52 -0.07 0.85", "quadrupole_coupling_eQVzz/h_MHz": {"HSE06": 31.7, "DD-PBE0": 32.1, "r²SCAN": 27.5, "PBEsol": 23.3}, "η_in_HSE06": 0.4}, {"nucleus": "⁶⁹Ga", "count": 1, "place_Å": "-0.27 3.98 0.69", "from_the_nearest_atom_with_the_most_spin_Å": 2.07, "neighbours": "6 O at 1.92 to 2.07 Å", "spin_on_each_atom": {"HSE06": -0.006, "DD-PBE0": -0.006, "r²SCAN": -0.006, "PBEsol": -0.005}, "spin_in_its_sphere_in_HSE06": {"s": -0.003, "p": -0.005}, "isotropic_a_MHz": {"HSE06": -46.2, "DD-PBE0": -45.6, "r²SCAN": -46.4, "PBEsol": -41.1}, "axial_b_MHz": {"HSE06": -0.6, "DD-PBE0": -0.59, "r²SCAN": -0.68, "PBEsol": -0.34}, "principal_values_in_HSE06_MHz": [-47.4, -45.8, -45.3], "axis_of_b_in_HSE06": "0.78 0.38 0.49", "quadrupole_coupling_eQVzz/h_MHz": {"HSE06": 15.4, "DD-PBE0": 15.6, "r²SCAN": 12.9, "PBEsol": 10.5}, "η_in_HSE06": 0.79}, {"nucleus": "¹⁷O", "count": 1, "place_Å": "-2.15 3.79 0.20", "from_the_nearest_atom_with_the_most_spin_Å": 2.71, "neighbours": "3 Ga at 1.86 to 1.96 Å", "spin_on_each_atom": {"HSE06": 0.047, "DD-PBE0": 0.044, "r²SCAN": 0.068, "PBEsol": 0.081}, "spin_in_its_sphere_in_HSE06": {"s": 0.002, "p": 0.043}, "isotropic_a_MHz": {"HSE06": -9.94, "DD-PBE0": -10.3, "r²SCAN": -11.4, "PBEsol": -5.98}, "core's_part_of_a_in_HSE06_MHz": 7.01, "axial_b_MHz": {"HSE06": -8.72, "DD-PBE0": -8.3, "r²SCAN": -11.8, "PBEsol": -12.9}, "principal_values_in_HSE06_MHz": [-27.4, -1.38, -1.05], "axis_of_b_in_HSE06": "0.73 -0.40 -0.55", "quadrupole_coupling_eQVzz/h_MHz": {"HSE06": 6.74, "DD-PBE0": 6.76, "r²SCAN": 6.23, "PBEsol": 5.89}, "η_in_HSE06": 0.18}, {"nucleus": "¹⁷O", "count": 1, "place_Å": "2.51 3.80 -1.82", "from_the_nearest_atom_with_the_most_spin_Å": 2.97, "neighbours": "3 Ga at 1.83 to 1.95 Å", "spin_on_each_atom": {"HSE06": 0.025, "DD-PBE0": 0.023, "r²SCAN": 0.049, "PBEsol": 0.067}, "spin_in_its_sphere_in_HSE06": {"s": 0.001, "p": 0.023}, "isotropic_a_MHz": {"HSE06": -4.94, "DD-PBE0": -4.93, "r²SCAN": -8.22, "PBEsol": -5.04}, "core's_part_of_a_in_HSE06_MHz": 3.81, "axial_b_MHz": {"HSE06": -4.8, "DD-PBE0": -4.46, "r²SCAN": -8.39, "PBEsol": -10.6}, "principal_values_in_HSE06_MHz": [-14.5, -0.21, -0.07], "axis_of_b_in_HSE06": "0.88 0.36 -0.30", "quadrupole_coupling_eQVzz/h_MHz": {"HSE06": 4.68, "DD-PBE0": 4.71, "r²SCAN": 4.13, "PBEsol": 3.87}, "η_in_HSE06": 0.45}, {"nucleus": "⁶⁹Ga", "count": 1, "place_Å": "-3.14 5.35 -0.06", "from_the_nearest_atom_with_the_most_spin_Å": 4.32, "neighbours": "4 O at 1.83 to 1.87 Å", "spin_on_each_atom": {"HSE06": 0.001, "DD-PBE0": 0.001, "r²SCAN": 0.001, "PBEsol": 0.001}, "spin_in_its_sphere_in_HSE06": {"p": 0.001, "d": 0.001}, "isotropic_a_MHz": {"HSE06": -5.4, "DD-PBE0": -4.63, "r²SCAN": -10.6, "PBEsol": -8.22}, "axial_b_MHz": {"HSE06": 1.45, "DD-PBE0": 1.41, "r²SCAN": 1.51, "PBEsol": 1.3}, "principal_values_in_HSE06_MHz": [-7.1, -6.6, -2.51], "axis_of_b_in_HSE06": "-0.49 0.84 -0.23", "quadrupole_coupling_eQVzz/h_MHz": {"HSE06": 15.6, "DD-PBE0": 15.6, "r²SCAN": 15.3, "PBEsol": 15.4}, "η_in_HSE06": 0.89}], "agreement_between_methods": {"about": "Each is against HSE06. The overlap is 1 − Σ|s − s′|/Σ(|s| + |s′|) over all atoms, and is 1 where their spins are the same. The counts and the mean are over the shells above that have a principal value of 5 MHz or more in HSE06, and the mean is of the changes' sizes, in the principal value whose axis lies nearest to that of HSE06's largest. DD-PBE0 has nearly HSE06's share of exact exchange in this host, so their agreement is little test.", "DD-PBE0": {"overlap_of_the_atoms'_spins": 0.99, "shells_with_the_same_sign_of_a": "6 of 6", "same_strongest_shell": true, "mean_change_in_the_largest_principal_value_percent": 4}, "r²SCAN": {"overlap_of_the_atoms'_spins": 0.87, "shells_with_the_same_sign_of_a": "6 of 6", "same_strongest_shell": true, "mean_change_in_the_largest_principal_value_percent": 30}, "PBEsol": {"overlap_of_the_atoms'_spins": 0.68, "shells_with_the_same_sign_of_a": "6 of 6", "same_strongest_shell": true, "mean_change_in_the_largest_principal_value_percent": 36}}, "host_crystal": {"space_group": "C2/m", "primitive_cell_Å": ["0.0000 3.0398 0.0000", "-1.3888 0.0000 5.6410", "6.1283 -1.5199 0.0022"], "supercell_matrix": [[-2, -2, -1], [-4, 1, 0], [1, -1, -2]], "nearest_image_Å": 12.6}, "run_times": ["a rough start in PBEsol or PBEsol+U, an HSE06 relaxation, and the couplings in HSE06 and then in the three other methods, in VASP (170 atoms): 4,723 s on 32 vCPUs (Intel Xeon)."]}